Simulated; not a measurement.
{"material": "amorphous Lu₀.₈Hf₀.₂O₁.₆ on monolayer WS₂", "family": "amorphous insulators on monolayer channels", "design": {"channel": "WS2", "host": "Lu", "guest": "Hf", "share": 0.2, "nitrogen": 0}, "what": "one cell of amorphous Lu₀.₈Hf₀.₂O₁.₆", "formula": "Hf8Lu32O64", "method": "Quenched from the melt with the learned potential PET-MAD, which also gave the vibrations, and relaxed with its cell in r²SCAN (our DFT code). The gap with vibrations is from one snapshot, so its difference from the gap at rest is noisy. A gap is at Γ. It passes over one filled level for every 20 anions, and up to as many empty ones that are spread over fewer than ten atoms. The optical permittivity is from r²SCAN in VASP.", "check_against_measurements": {"summary": "This method failed its check, against 20 barriers for holes by photoemission on MoS₂ and WS₂ of one or more layers. A change of insulator was 1.31 eV off (root mean square), where 0.5 was allowed and predicting no change gives 1.28. The values were 1.0 eV off, and the worst, one each of TiO₂ and ZnO, 2.5 eV. Three changes of channel on silica were 0.95 eV off, against 0.57. Six conduction edges by internal photoemission were from 0.4 eV too low to 1.4 eV too high. These figures are from before hydrogen was tethered to the anions in the melt. The channel's gap, which the barrier for electrons subtracts, is unchecked, as are the density, the permittivity and the bonds.", "properties": {}}, "caveats": ["By our own rule, a cell is partly crystallised if its cations' strongest Bragg peak is over half a perfect crystal's. Glassy ones have 0.15 to 0.4 of it, and some lie between.", "The hybrid's gaps of these glasses can miss those of real films by about 2 eV either way. Silica's is 9.9 eV against a measured 8.9 (Afanas'ev and Stesmans, 2000)."], "quench_ps": 14.1, "partly_crystallised": false, "density_g_cm3": 9.485, "optical_permittivity_zz": 3.855, "gap_ev": {"r2scan": 4.073, "hse06": 5.204, "dielectric_dependent_pbe0": 6.027, "dielectric_dependent_pbe0_with_vibrations": 5.792}, "cations": {"Hf": {"anions_around": 6.25, "median_bond_angstrom": 2.112}, "Lu": {"anions_around": 6.219, "median_bond_angstrom": 2.231}}, "largest_force_left_ev_angstrom": 0.028, "structure_from_learned_potential": {"lattice_angstrom": [[11.192, 0.0, 0.0], [0.0, 11.192, 0.0], [0.0, 0.0, 11.192]], "sites_fractional": [["O", 0.0677, 0.6334, 0.502], ["Lu", 0.959, 0.2569, 0.1252], ["Lu", 0.4407, 0.8247, 0.3341], ["O", 0.8224, 0.9001, 0.6381], ["Hf", 0.5175, 0.9625, 0.8324], ["O", 0.4237, 0.2964, 0.6875], ["O", 0.8148, 0.8495, 0.1236], ["Hf", 0.9889, 0.4955, 0.3826], ["O", 0.3536, 0.8648, 0.8312], ["O", 0.3787, 0.1733, 0.1744], ["Lu", 0.9453, 0.9715, 0.0403], ["O", 0.5075, 0.0559, 0.673], ["O", 0.2591, 0.8738, 0.3716], ["O", 0.4041, 0.0703, 0.9365], ["Lu", 0.6697, 0.732, 0.0677], ["Lu", 0.1927, 0.5075, 0.0015], ["O", 0.9597, 0.1755, 0.4306], ["O", 0.911, 0.1614, 0.947], ["Lu", 0.7905, 0.7639, 0.7894], ["O", 0.0339, 0.8695, 0.2001], ["O", 0.6262, 0.5847, 0.5754], ["Lu", 0.3228, 0.4584, 0.7353], ["O", 0.5133, 0.2144, 0.4776], ["Lu", 0.4406, 0.5013, 0.2017], ["O", 0.8619, 0.6559, 0.6438], ["O", 0.8535, 0.9098, 0.884], ["O", 0.3659, 0.8424, 0.1412], ["O", 0.3377, 0.6438, 0.2972], ["O", 0.0449, 0.9254, 0.4788], ["O", 0.6922, 0.3701, 0.811], ["Lu", 0.7395, 0.4488, 0.2227], ["Lu", 0.3944, 0.7413, 0.973], ["Lu", 0.2577, 0.5818, 0.454], ["O", 0.5994, 0.8239, 0.7338], ["O", 0.1454, 0.3901, 0.6845], ["O", 0.402, 0.5068, 0.5563], ["O", 0.6245, 0.7772, 0.25], ["Lu", 0.8537, 0.0656, 0.7727], ["O", 0.2148, 0.6928, 0.0292], ["Lu", 0.1179, 0.7655, 0.8668], ["Lu", 0.7721, 0.4768, 0.6664], ["O", 0.5579, 0.8096, 0.4952], ["O", 0.6597, 0.0919, 0.8517], ["O", 0.3557, 0.4429, 0.923], ["O", 0.4636, 0.604, 0.7926], ["Lu", 0.5365, 0.1964, 0.2899], ["Hf", 0.537, 0.41, 0.4696], ["O", 0.7177, 0.0587, 0.4113], ["Lu", 0.0388, 0.291, 0.8367], ["Lu", 0.5559, 0.475, 0.9214], ["Hf", 0.494, 0.6928, 0.6403], ["O", 0.0279, 0.4142, 0.0022], ["Lu", 0.0757, 0.2632, 0.5469], ["Lu", 0.2451, 0.28, 0.2852], ["O", 0.2489, 0.0314, 0.6622], ["Lu", 0.0385, 0.0454, 0.3224], ["O", 0.842, 0.8116, 0.3855], ["O", 0.1087, 0.9396, 0.9417], ["Lu", 0.3641, 0.1561, 0.5734], ["Lu", 0.0401, 0.5632, 0.6883], ["O", 0.9591, 0.667, 0.8924], ["O", 0.4181, 0.3654, 0.3382], ["O", 0.5114, 0.9961, 0.2987], ["O", 0.5141, 0.6162, 0.056], ["Lu", 0.4545, 0.0064, 0.1134], ["Lu", 0.1986, 0.7699, 0.2133], ["O", 0.9983, 0.1705, 0.7004], ["O", 0.7185, 0.6081, 0.8935], ["Hf", 0.9084, 0.7312, 0.2326], ["O", 0.6315, 0.1041, 0.1317], ["O", 0.8335, 0.5874, 0.3453], ["Lu", 0.7188, 0.9728, 0.2472], ["Hf", 0.8733, 0.5166, 0.9569], ["Lu", 0.7855, 0.2249, 0.4727], ["Hf", 0.5947, 0.2352, 0.7269], ["Lu", 0.2106, 0.88, 0.56], ["Lu", 0.6828, 0.2273, 0.9968], ["O", 0.2782, 0.4083, 0.1387], ["O", 0.5235, 0.2748, 0.9028], ["O", 0.5862, 0.5345, 0.336], ["O", 0.1877, 0.5882, 0.8098], ["Lu", 0.3609, 0.2641, 0.0022], ["O", 0.6639, 0.3477, 0.5848], ["O", 0.8861, 0.08, 0.1949], ["Lu", 0.6519, 0.9726, 0.565], ["O", 0.6782, 0.3176, 0.3442], ["O", 0.5693, 0.3807, 0.1106], ["O", 0.9206, 0.3801, 0.2652], ["O", 0.2206, 0.1791, 0.4504], ["Hf", 0.9434, 0.8008, 0.5459], ["O", 0.2032, 0.2218, 0.9021], ["O", 0.7349, 0.1379, 0.6406], ["O", 0.5557, 0.8683, 0.9865], ["O", 0.1122, 0.1749, 0.1983], ["Lu", 0.2352, 0.0403, 0.8486], ["O", 0.1525, 0.4181, 0.404], ["O", 0.9206, 0.4147, 0.5358], ["Lu", 0.6824, 0.6831, 0.4119], ["O", 0.3314, 0.7277, 0.5716], ["O", 0.0735, 0.7907, 0.6812], ["O", 0.8216, 0.6105, 0.1148], ["O", 0.92, 0.4477, 0.7915], ["O", 0.0577, 0.6301, 0.2552], ["O", 0.7996, 0.3719, 0.0514]]}, "structure_after_r2scan": {"lattice_angstrom": [[11.304, 0.016, 0.179], [0.016, 11.05, 0.013], [0.179, 0.013, 11.288]], "sites_fractional": [["O", 0.0649, 0.6312, 0.4993], ["Lu", 0.9623, 0.2572, 0.124], ["Lu", 0.4381, 0.8246, 0.3384], ["O", 0.8242, 0.9007, 0.638], ["Hf", 0.5223, 0.9624, 0.8338], ["O", 0.4254, 0.2974, 0.696], ["O", 0.8146, 0.8493, 0.1236], ["Hf", 0.9873, 0.4935, 0.3797], ["O", 0.3625, 0.8649, 0.8308], ["O", 0.3816, 0.175, 0.1744], ["Lu", 0.943, 0.9723, 0.0351], ["O", 0.5107, 0.0596, 0.6773], ["O", 0.2566, 0.8756, 0.3686], ["O", 0.4051, 0.0694, 0.9397], ["Lu", 0.6693, 0.7314, 0.0695], ["Lu", 0.1919, 0.5077, 0.0075], ["O", 0.96, 0.1712, 0.4333], ["O", 0.9153, 0.1605, 0.9451], ["Lu", 0.7887, 0.7639, 0.7889], ["O", 0.0327, 0.8684, 0.1972], ["O", 0.625, 0.5882, 0.5749], ["Lu", 0.3213, 0.4593, 0.7375], ["O", 0.5094, 0.2143, 0.4771], ["Lu", 0.4419, 0.5017, 0.2035], ["O", 0.8616, 0.6539, 0.6453], ["O", 0.8557, 0.909, 0.8816], ["O", 0.3672, 0.8412, 0.1424], ["O", 0.3338, 0.6425, 0.2994], ["O", 0.0443, 0.9241, 0.4766], ["O", 0.6924, 0.3739, 0.8109], ["Lu", 0.741, 0.4481, 0.2222], ["Lu", 0.3936, 0.7419, 0.9737], ["Lu", 0.2567, 0.5762, 0.4561], ["O", 0.6022, 0.8241, 0.7312], ["O", 0.1473, 0.3916, 0.6783], ["O", 0.4002, 0.506, 0.5581], ["O", 0.6238, 0.7781, 0.2513], ["Lu", 0.8547, 0.0662, 0.7696], ["O", 0.2128, 0.6966, 0.0283], ["Lu", 0.113, 0.7633, 0.8649], ["Lu", 0.7732, 0.4749, 0.6624], ["O", 0.5568, 0.8151, 0.4953], ["O", 0.6622, 0.0934, 0.8519], ["O", 0.3544, 0.4448, 0.9237], ["O", 0.4624, 0.6065, 0.792], ["Lu", 0.5347, 0.1979, 0.2903], ["Hf", 0.5359, 0.4096, 0.4694], ["O", 0.7172, 0.0589, 0.4111], ["Lu", 0.0425, 0.2892, 0.8354], ["Lu", 0.5529, 0.479, 0.9196], ["Hf", 0.4923, 0.6965, 0.6397], ["O", 0.0282, 0.4151, 0.9991], ["Lu", 0.074, 0.262, 0.5448], ["Lu", 0.2466, 0.2769, 0.2879], ["O", 0.2528, 0.0259, 0.6649], ["Lu", 0.0319, 0.0417, 0.3177], ["O", 0.8437, 0.81, 0.3859], ["O", 0.1086, 0.9392, 0.9398], ["Lu", 0.3648, 0.1603, 0.5816], ["Lu", 0.04, 0.564, 0.6896], ["O", 0.9556, 0.6657, 0.8864], ["O", 0.4163, 0.3666, 0.3408], ["O", 0.5101, 0.9966, 0.2977], ["O", 0.5115, 0.6183, 0.0569], ["Lu", 0.4587, 0.0053, 0.1136], ["Lu", 0.1984, 0.7702, 0.215], ["O", 0.0026, 0.1686, 0.701], ["O", 0.717, 0.6101, 0.8991], ["Hf", 0.9083, 0.73, 0.2303], ["O", 0.6338, 0.1041, 0.132], ["O", 0.8319, 0.5857, 0.344], ["Lu", 0.7169, 0.9731, 0.2482], ["Hf", 0.8713, 0.5145, 0.9537], ["Lu", 0.7859, 0.2274, 0.4701], ["Hf", 0.595, 0.2367, 0.7311], ["Lu", 0.2074, 0.8811, 0.5574], ["Lu", 0.6827, 0.2299, 0.9978], ["O", 0.28, 0.4094, 0.1413], ["O", 0.5246, 0.2766, 0.9071], ["O", 0.5835, 0.5376, 0.336], ["O", 0.1839, 0.5853, 0.8127], ["Lu", 0.3587, 0.2628, 0.0018], ["O", 0.6581, 0.3486, 0.5856], ["O", 0.8865, 0.0815, 0.1934], ["Lu", 0.6557, 0.9736, 0.5681], ["O", 0.675, 0.3191, 0.3461], ["O", 0.575, 0.3833, 0.1114], ["O", 0.9178, 0.376, 0.2662], ["O", 0.2269, 0.1833, 0.4582], ["Hf", 0.9432, 0.7982, 0.5428], ["O", 0.2054, 0.2219, 0.8999], ["O", 0.7376, 0.1411, 0.6401], ["O", 0.5596, 0.8682, 0.9856], ["O", 0.1127, 0.1765, 0.2029], ["Lu", 0.2409, 0.0362, 0.8503], ["O", 0.1487, 0.4162, 0.4002], ["O", 0.9159, 0.4098, 0.5327], ["Lu", 0.6808, 0.6848, 0.4106], ["O", 0.3328, 0.7307, 0.5658], ["O", 0.0728, 0.7866, 0.6787], ["O", 0.8233, 0.6093, 0.1136], ["O", 0.9193, 0.444, 0.7893], ["O", 0.0555, 0.627, 0.2512], ["O", 0.8043, 0.3685, 0.0522]]}, "run_times": ["r²SCAN and HSE06 on the channel in our DFT code, 2 runs (3 to 12 atoms): 22 to 28 s each on 16 vCPUs (AMD EPYC, Intel Xeon).", "melt, quench and vibrations of the glass with PET-MAD, 6 runs (104 atoms): 2,492 to 2,646 s each on 4 vCPUs (AMD EPYC).", "r²SCAN relaxation of the glass in our DFT code, 6 runs (104 atoms): 141 to 782 s each on 16 vCPUs (AMD EPYC, Intel Xeon).", "levels of the glass in our DFT code, once with HSE06 and twice with dielectric-dependent PBE0, 6 runs (104 atoms): 577 to 1,160 s each on 16 vCPUs (AMD EPYC, Intel Xeon).", "melt and quench of the film with PET-MAD, 16 runs (116 atoms): 1,221 to 2,185 s each on 4 vCPUs (AMD EPYC, Intel Xeon).", "relaxation of the sheet on the film with PET-MAD and D3, 16 runs (152 atoms): 418 to 865 s each on 4 vCPUs (AMD EPYC).", "r²SCAN+rVV10 relaxation of the stack in our DFT code, 15 runs (152 atoms): 86 to 176 s each on 16 vCPUs (AMD EPYC).", "r²SCAN+rVV10 relaxation of the stack in our DFT code, with no result as it stopped with an error, 2 runs: 186 to 272 s each on 16 vCPUs (AMD EPYC)."]}